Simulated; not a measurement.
{"formula": "Y2O3", "space_group": "Ia-3", "property": "relaxed structure and ground state", "method": {"name": "SCAN", "program": "VASP 6.6.1", "in_general": "The crystal is relaxed with density functional theory in VASP, a plane-wave PAW code, using SCAN, a meta-GGA functional, with spin. DFT starts from a learned potential's guess (PET-MAD or PET-OMat) where that lies near the starting structure, and from the starting structure too where the guess goes far. A few collinear magnetic orders are tried wherever a moment survives, and the relaxation keeps the starting symmetry unless such an order lowers it. All this is at 0 K, for perfectly ordered crystals, without zero-point energy, spin–orbit coupling, a Hubbard U or long-range dispersion forces. VASP gives the energies, forces and stresses, and our own optimiser moves the atoms and the cell, with the stress corrected for the finite cutoff."}, "structure": {"cell": {"a": 10.597}, "sites": [["Y", "8a", 0, 0, 0], ["Y", "24d", 0.2825, 0, 0.25], ["O", "48e", 0.0983, 0.1407, 0.63]], "relaxed_in": "SCAN", "starting_structure": "a measured one from the Crystallography Open Database", "before_relaxation": {"space_group": "Ia-3", "cell": {"a": 10.604}, "sites": [["Y", "8a", 0, 0, 0], ["Y", "24d", 0.2824, 0, 0.25], ["O", "48e", 0.0985, 0.1405, 0.6306]]}}, "values": {"volume_Å3_per_atom": 14.87, "density_g_per_cm3": 5.04, "formation_energy_eV_per_atom": -3.907, "band_gap_eV": 4.61, "least_direct_gap_eV": 4.64, "magnetic_order": "none"}, "measured": ["Measured at 295 K: a = 10.604 Å (Ferreira et al., Journal of Synchrotron Radiation, 2005; COD 1513300). The relaxed volume is 0.2% smaller. In the measured cell, the relaxed fractional coordinates put every atom within 0.01 Å of its measured place."], "notes_on_the_results": {"notes": ["Relaxed Y₂O₃: space group Ia-3, 40 atoms in the primitive cell, 14.87 Å³ per atom, 5.04 g/cm³", "Neighbours: Y1 has 6 O at 2.28 Å [YO₆ octahedron, angles 80 to 100°]. Y2 has 6 O (2 at 2.24, 2 at 2.27 and 2 at 2.33 Å). O has 4 Y at 2.24 to 2.33 Å. The shortest Y–Y distance is 3.51 Å.", "Formation energy: −3.907 eV per atom, from hcp Y (space group P6_3/mmc, ferromagnetic in SCAN, unlike the real metal) and O₂ molecules.", "Magnetism: no moments survive from a start with parallel spins.", "Band gap (SCAN): 4.61 eV, indirect, from a point near k = (0.53, 0, 0) to Γ. The least direct gap is 4.64 eV, at Γ. Here k is in the reciprocal axes of the conventional cell."]}, "run_times": {"this_calculation": ["The learned potential PET-MAD, first guess at the structure, which DFT may not use (40 atoms): 13 s on 4 vCPUs (AMD EPYC).", "VASP, SCAN single point (40 atoms, 2×2×2 k-mesh, spin-polarised, light settings): 17 min on 4 vCPUs (AMD EPYC).", "VASP, SCAN single point (40 atoms, 32 k-points): 4.2 min on 16 vCPUs (AMD EPYC).", "The learned potential PET-OMat, finite-difference Hessian to precondition DFT's relaxation (40 atoms): 10 s on 4 vCPUs (Intel Xeon).", "VASP, SCAN relaxation (40 atoms, 2×2×2 k-mesh, 3 steps): 8.9 min on 16 vCPUs (AMD EPYC).", "VASP, SCAN single point with band energies (40 atoms, 3×3×3 k-mesh, bands at 38 k-points): 27 min on 16 vCPUs (AMD EPYC).", "Together these used 12 vCPU-hours."]}}